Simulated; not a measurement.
{"formula": "Cs3In2Br9", "space_group": "P6_3/mmc", "property": "band gap", "method": {"name": "HSE06, without phonons or spin–orbit coupling, but for the values that name the coupling", "program": "dft", "known_error": "In our tests on 31 oxides and halides of Zn, Cd, Ga, In, Ge, Sn or Sb, HSE06's gap was nearly always narrower than the measured one, by 0.55 eV on average."}, "values": {"band_gap_eV": 3.43, "gap_type": "direct", "valence_top_at": "Γ", "conduction_bottom_at": "Γ", "least_direct_gap_eV": 3.43, "band_gap_with_spin_orbit_eV": 3.37}, "structure": {"cell": {"a": 7.658, "c": 19.155}, "sites": [["Cs", "2b", 0, 0, 0.25], ["Cs", "4f", "1/3", "2/3", 0.0768], ["In", "4f", "1/3", "2/3", 0.6528], ["Br", "6h", 0.5073, 0.0146, 0.25], ["Br", "12k", 0.1645, 0.329, 0.5853]], "relaxed_in": "r²SCAN+rVV10", "starting_structure": "a calculated one from the Materials Cloud three-dimensional crystals database, as copied in the data set Massive Atomic Diversity"}, "ground_state": {"method": "r²SCAN+rVV10", "program": "dft", "energy_above_hull_meV_per_atom": 0, "band_gap_eV": 2.72, "magnetic_order": "none"}, "notes_on_the_results": {"notes": ["The gap with spin–orbit coupling is HSE06's, less the 0.06 eV that the coupling takes from the gap in r²SCAN on this structure."]}, "run_times": {"this_property": ["HSE06 single point with band energies (28 atoms, 9 k-points, bands at 4 k-points): 49 s on 32 vCPUs (AMD EPYC).", "r²SCAN single point, 2 runs (28 atoms): 21 s (18 k-points) and 28 s (50 k-points) on 4 vCPUs (AMD EPYC).", "r²SCAN single point with band energies (28 atoms, 18 k-points, bands at 26 k-points): 18 s on 16 vCPUs (AMD EPYC).", "r²SCAN single point with band energies (28 atoms, 18 k-points, bands at 3 k-points): 32 s on 4 vCPUs (AMD EPYC).", "r²SCAN+SOC single point with band energies (28 atoms, 18 k-points, with a search for the band edges over many further k-points): 46 s on 16 vCPUs (AMD EPYC).", "Together these used 49 vCPU-minutes.", "Of these, the runs added for a study of the band edges with spin–orbit coupling (methods run: r²SCAN, r²SCAN+SOC) used 22 vCPU-minutes.", "A calculation may also rest on runs that weren't added for it."]}}